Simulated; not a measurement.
{"material": "amorphous SiO₂/largely crystalline HfO₂ with an oxide layer of 75% Ba and 25% Ga", "family": "dipole layers between amorphous silica and largely crystalline hafnia", "design": {"dopant": "Ba", "codopant": "Ga", "share": 25}, "added_cations_1e14_per_cm2": {"Ba": 5.44, "Ga": 1.81}, "method": "Learned potentials made this structure. NEP89 quenched the two films, and PET-MAD relaxed them, and then, with every mass set to 25 u, melted the middle of the stack at 5000 K, held it at 3200 K for 4.5 ps, cooled it to 1400 K in 9 ps and then to 100 K, and relaxed it. r²SCAN at 500 eV (PAW, Γ point, dipole correction) then relaxed it for up to 12 steps, towards 0.12 eV/Å. Atoms tagged 0 stayed where the potentials put them, and those tagged 2 moved as one body. The undoped stacks' and crystalline oxides' values were calculated beforehand in the DFT code, with the same PAW files. A threshold shift is the vacuum step of a blank, which is the same stack with a layer of HfO₂, less this stack's.", "check_against_measurements": "This method missed its check: for six elements, differences between mean shifts were 0.32 V off, where 0.25 was allowed and predicting no change gives 0.44. That supports a large change's direction, and not its size. The other quantities are unchecked. No measured shift was compared for Ba. No measured shift was compared for Ga.", "limits": "There is no silicon channel, gate metal or fixed charge, and the layer was put at the interface by hand. The potentials have no explicit long-range electrostatics. PET-MAD's energies favour large dipoles more than r²SCAN's do, so it probably exaggerates differences between layers. The slab's free faces can set its gap. The melt's height is fixed by an assumed volume for each oxide, which the added thickness mostly repeats.", "note": "This is one small glass. Its step scatters from glass to glass by 0.6 to 1.2 V, depending on the layer, so only the mean of many is a prediction. A state's shares are as the DFT code divides it among the atoms, and another division would give other shares.", "zero_of_the_shifts": "The blank only adds HfO₂ to HfO₂, which should shift nothing, yet its vacuum step lies 0.26 ± 0.05 V from that of the stack with no layer, for an unknown cause. So the zero of these shifts is unsure by about that much, and those from the blank were mostly more negative than the measured ones.", "threshold_shift_of_all_cells_V": {"mean": -0.986, "standard_error": 0.088, "cells": 128, "mean_from_the_stack_with_no_layer": -0.721}, "r2SCAN": {"vacuum_step_hafnia_less_silica_eV": 0.075, "slab_gap_eV": 3.869, "highest_filled_state_shares": {"Si": 0.0, "O": 0.95, "Hf": 0.01, "Ba": 0.0, "Ga": 0.03}, "lowest_empty_state_shares": {"Si": 0.2, "O": 0.72, "Hf": 0.01, "Ba": 0.06, "Ga": 0.01}, "threshold_shift_V": -1.68, "largest_force_left_eV_per_angstrom": 0.171, "dopants": {"Ba": {"effective_coordination_number": 5.27, "oxygen_bond_angstrom": 2.67, "share_of_its_oxygens_on_Si": 0.76, "share_of_its_oxygens_on_Hf": 0.41}, "Ga": {"effective_coordination_number": 3.94, "oxygen_bond_angstrom": 1.868, "share_of_its_oxygens_on_Si": 0.43, "share_of_its_oxygens_on_Hf": 0.43}}, "Si_O_Si_bridges": 40, "oxygens_on_one_Si": 16, "O_O_bonds": 0}, "structure_from_the_learned_potentials": {"cell_angstrom": [10.5, 10.5, 30.0], "elements": "Si Si O O Si O O Si O Si Si Si O O O O Si Si O O O O Si O O O O O Si O Si O O O O O Si O Si O Si O O O O O O O O O Si O Si Si Si Si O Si O O O O O Si Si O O O O O O Si O Hf O Hf O O O O O O O O O Hf O Hf Hf O O O O O O Hf Hf O Hf Hf O O O O O O Hf Hf O Hf Hf Hf O O Hf O Hf O O Hf O Hf O O Hf Hf O Hf O O O O O O Hf O O O O Hf O Hf O O Ba O Ba O O Ba O Ba Ba O Ga O Ba O O Ga O", "tags": "01100001000110100010110101011010010101101011100000010111000111101101010122212111112121121221121211112112222111212221222222221211222111221122111111111111111111111", "positions_angstrom": [[4.136, 7.156, 6.674], [2.688, 9.773, 13.065], [8.004, 2.616, 11.575], [8.192, 3.64, 8.993], [0.783, 10.255, 6.326], [3.46, 0.611, 9.358], [5.888, 6.121, 8.893], [4.309, 6.163, 12.032], [10.328, 5.417, 8.271], [1.398, 2.364, 6.82], [1.23, 7.497, 6.246], [8.324, 9.169, 13.339], [1.943, 10.306, 14.38], [1.045, 3.868, 6.396], [2.736, 2.766, 10.544], [9.166, 0.664, 9.192], [3.33, 0.616, 7.751], [4.938, 7.411, 9.29], [5.33, 6.173, 13.193], [4.761, 0.127, 7.212], [8.633, 5.686, 18.266], [8.303, 7.871, 12.208], [5.347, 4.935, 7.871], [3.039, 0.556, 12.012], [4.253, 4.158, 8.78], [9.4, 8.97, 14.483], [7.31, 9.97, 7.427], [1.471, 6.747, 10.157], [9.174, 6.755, 11.443], [4.71, 5.647, 6.555], [8.69, 3.672, 10.548], [0.608, 2.029, 8.201], [0.932, 1.259, 5.691], [1.0, 0.758, 10.437], [3.703, 7.352, 8.233], [4.206, 4.676, 11.35], [5.804, 9.42, 7.496], [5.335, 2.358, 10.549], [3.186, 4.049, 16.502], [8.168, 1.87, 7.046], [10.432, 1.618, 9.591], [9.794, 10.191, 6.923], [10.159, 2.114, 13.194], [7.689, 2.005, 14.112], [2.686, 6.339, 12.492], [0.265, 6.257, 5.802], [1.03, 7.616, 7.875], [5.348, 8.243, 6.428], [2.071, 10.156, 7.345], [5.714, 8.797, 8.999], [7.937, 3.423, 7.419], [10.192, 3.016, 10.4], [8.584, 0.428, 7.67], [2.558, 1.147, 10.585], [4.265, 3.464, 10.269], [1.545, 7.196, 11.715], [6.418, 3.913, 7.242], [10.377, 4.962, 6.709], [2.784, 7.264, 5.818], [4.5, 7.313, 10.831], [1.747, 8.746, 12.133], [8.674, 5.183, 11.229], [6.799, 9.3, 13.865], [0.256, 6.779, 9.04], [8.882, 4.787, 16.926], [4.122, 9.096, 13.317], [2.973, 2.084, 7.122], [9.492, 7.301, 9.914], [0.846, 8.879, 5.475], [0.1, 6.628, 12.291], [8.918, 4.305, 6.464], [8.634, 1.718, 12.874], [3.441, 0.237, 24.461], [10.06, 7.235, 22.997], [5.927, 1.986, 22.697], [8.979, 5.492, 20.252], [5.924, 5.484, 22.704], [4.765, 7.214, 20.932], [7.247, 0.24, 20.734], [4.564, 0.017, 15.812], [0.506, 5.436, 19.513], [1.501, 0.356, 17.285], [0.675, 8.983, 22.705], [9.909, 7.351, 20.786], [0.673, 5.486, 22.71], [4.087, 7.258, 17.319], [9.806, 3.596, 20.76], [2.148, 1.986, 24.089], [6.042, 3.443, 18.085], [8.689, 3.734, 24.466], [8.65, 1.99, 22.502], [7.29, 4.066, 20.06], [9.786, 0.3, 20.835], [3.403, 1.992, 22.505], [4.47, 0.233, 20.768], [10.06, 3.735, 22.994], [3.652, 2.129, 20.36], [5.586, 7.721, 16.068], [0.736, 3.565, 18.856], [0.649, 0.262, 19.114], [5.925, 8.984, 22.702], [4.775, 3.56, 16.51], [10.262, 3.921, 17.102], [3.401, 8.983, 22.508], [3.438, 3.735, 24.464], [8.647, 5.484, 22.509], [2.146, 5.484, 24.094], [3.591, 8.719, 20.275], [7.243, 9.173, 18.746], [8.45, 8.983, 20.332], [2.146, 8.984, 24.092], [0.811, 7.453, 19.103], [8.689, 0.238, 24.456], [8.688, 7.235, 24.467], [7.396, 8.983, 24.09], [7.424, 6.887, 20.427], [10.064, 0.235, 22.989], [6.248, 3.734, 24.515], [3.398, 5.484, 22.507], [7.397, 1.986, 24.086], [3.438, 7.234, 24.462], [4.813, 0.236, 22.991], [6.25, 0.237, 24.515], [0.998, 3.733, 24.521], [5.853, 5.605, 20.363], [7.395, 5.484, 24.092], [4.654, 3.808, 20.838], [8.49, 1.952, 20.286], [1.0, 0.236, 24.515], [0.998, 7.237, 24.525], [6.247, 7.236, 24.518], [4.595, 9.132, 18.633], [1.717, 9.309, 20.008], [0.268, 7.261, 17.322], [4.81, 3.735, 22.99], [8.65, 8.981, 22.507], [3.232, 5.69, 16.41], [9.899, 1.88, 18.744], [0.676, 1.987, 22.702], [4.81, 7.233, 22.991], [9.876, 9.16, 18.856], [5.978, 0.153, 19.152], [2.835, 7.201, 19.07], [1.752, 1.96, 19.888], [1.011, 6.895, 15.139], [7.21, 1.752, 18.669], [5.865, 0.137, 11.566], [7.588, 3.755, 16.864], [8.844, 5.631, 15.561], [1.668, 3.542, 12.906], [8.504, 0.082, 12.419], [10.101, 1.528, 15.74], [6.56, 4.365, 14.456], [5.398, 5.431, 18.47], [2.8, 10.195, 16.122], [2.324, 3.503, 15.254], [8.219, 7.989, 16.678], [2.808, 8.357, 16.357], [2.499, 3.67, 17.958], [5.24, 9.09, 14.867], [4.743, 1.885, 18.733]]}, "structure_after_r2SCAN": {"cell_angstrom": [10.5, 10.5, 30.0], "elements": "Si Si O O Si O O Si O Si Si Si O O O O Si Si O O O O Si O O O O O Si O Si O O O O O Si O Si O Si O O O O O O O O O Si O Si Si Si Si O Si O O O O O Si Si O O O O O O Si O Hf O Hf O O O O O O O O O Hf O Hf Hf O O O O O O Hf Hf O Hf Hf O O O O O O Hf Hf O Hf Hf Hf O O Hf O Hf O O Hf O Hf O O Hf Hf O Hf O O O O O O Hf O O O O Hf O Hf O O Ba O Ba O O Ba O Ba Ba O Ga O Ba O O Ga O", "tags": "01100001000110100010110101011010010101101011100000010111000111101101010122212111112121121221121211112112222111212221222222221211222111221122111111111111111111111", "positions_angstrom": [[4.136, 7.156, 6.674], [2.612, 9.7, 13.013], [7.94, 2.542, 11.431], [8.192, 3.64, 8.993], [0.783, 10.255, 6.326], [3.46, 0.611, 9.358], [5.888, 6.121, 8.893], [4.26, 6.192, 12.026], [10.328, 5.417, 8.271], [1.398, 2.364, 6.82], [1.23, 7.497, 6.246], [8.227, 9.096, 13.259], [1.892, 10.206, 14.345], [1.045, 3.868, 6.396], [2.703, 2.775, 10.531], [9.166, 0.664, 9.192], [3.33, 0.616, 7.751], [4.938, 7.411, 9.29], [5.283, 6.267, 13.184], [4.761, 0.127, 7.212], [8.467, 5.307, 18.01], [8.255, 7.778, 12.185], [5.347, 4.935, 7.871], [2.969, 0.534, 12.016], [4.253, 4.158, 8.78], [9.315, 9.041, 14.407], [7.31, 9.97, 7.427], [1.459, 6.69, 10.148], [9.152, 6.707, 11.418], [4.71, 5.647, 6.555], [8.67, 3.641, 10.529], [0.608, 2.029, 8.201], [0.932, 1.259, 5.691], [0.993, 0.767, 10.436], [3.703, 7.352, 8.233], [4.189, 4.706, 11.349], [5.804, 9.42, 7.496], [5.277, 2.378, 10.595], [3.055, 3.644, 16.333], [8.168, 1.87, 7.046], [10.425, 1.614, 9.586], [9.794, 10.191, 6.923], [9.828, 2.034, 13.25], [7.123, 1.785, 13.736], [2.644, 6.333, 12.489], [0.265, 6.257, 5.802], [1.03, 7.616, 7.875], [5.348, 8.243, 6.428], [2.071, 10.156, 7.345], [5.714, 8.797, 8.999], [7.937, 3.423, 7.419], [10.19, 3.011, 10.405], [8.584, 0.428, 7.67], [2.557, 1.151, 10.579], [4.23, 3.49, 10.284], [1.506, 7.165, 11.701], [6.418, 3.913, 7.242], [10.377, 4.962, 6.709], [2.784, 7.264, 5.818], [4.456, 7.319, 10.811], [1.675, 8.731, 12.035], [8.656, 5.141, 11.209], [6.716, 9.113, 13.82], [0.256, 6.779, 9.04], [8.716, 4.387, 16.677], [4.042, 9.012, 13.231], [2.973, 2.084, 7.122], [9.484, 7.287, 9.905], [0.846, 8.879, 5.475], [0.071, 6.574, 12.266], [8.918, 4.305, 6.464], [8.361, 1.608, 12.767], [3.191, -0.207, 24.202], [9.811, 6.79, 22.739], [5.677, 1.541, 22.439], [8.765, 5.057, 19.99], [5.675, 5.04, 22.446], [4.536, 6.769, 20.668], [7.013, -0.2, 20.436], [4.538, -0.403, 15.852], [0.309, 4.997, 19.268], [1.436, -0.135, 17.203], [0.426, 8.539, 22.446], [9.679, 6.906, 20.536], [0.423, 5.041, 22.452], [4.0, 6.881, 17.14], [9.582, 3.15, 20.482], [1.898, 1.541, 23.831], [5.892, 3.007, 17.856], [8.439, 3.289, 24.207], [8.4, 1.546, 22.243], [7.074, 3.617, 19.762], [9.553, -0.134, 20.593], [3.153, 1.548, 22.247], [4.245, -0.212, 20.492], [9.81, 3.29, 22.736], [3.456, 1.69, 20.11], [5.531, 7.311, 15.913], [0.535, 3.122, 18.631], [0.452, -0.186, 18.966], [5.676, 8.54, 22.443], [4.61, 3.116, 16.286], [10.086, 3.513, 16.878], [3.151, 8.538, 22.25], [3.189, 3.29, 24.205], [8.397, 5.04, 22.25], [1.897, 5.039, 23.835], [3.375, 8.292, 20.054], [7.033, 8.717, 18.465], [8.206, 8.516, 20.072], [1.897, 8.539, 23.834], [0.618, 7.017, 18.887], [8.44, -0.207, 24.197], [8.438, 6.79, 24.209], [7.146, 8.539, 23.831], [7.204, 6.444, 20.18], [9.814, -0.209, 22.73], [5.998, 3.289, 24.256], [3.148, 5.04, 22.249], [7.148, 1.541, 23.827], [3.188, 6.79, 24.204], [4.564, -0.209, 22.732], [6.0, -0.208, 24.257], [0.748, 3.289, 24.263], [5.623, 5.165, 20.123], [7.146, 5.039, 23.834], [4.444, 3.37, 20.58], [8.276, 1.502, 20.013], [0.751, -0.209, 24.257], [0.748, 6.792, 24.266], [5.998, 6.791, 24.259], [4.385, 8.677, 18.394], [1.487, 8.841, 19.844], [0.152, 6.902, 17.077], [4.56, 3.29, 22.731], [8.4, 8.536, 22.248], [3.161, 5.278, 16.261], [9.718, 1.418, 18.484], [0.426, 1.542, 22.443], [4.561, 6.788, 22.733], [9.669, 8.721, 18.629], [5.767, -0.286, 18.836], [2.63, 6.795, 18.812], [1.55, 1.524, 19.678], [1.014, 6.185, 15.07], [7.04, 1.302, 18.365], [5.723, 0.184, 11.764], [7.404, 3.392, 16.612], [8.725, 5.241, 15.314], [1.347, 3.404, 12.787], [8.372, -0.028, 12.295], [10.143, 0.927, 15.568], [6.289, 4.21, 14.336], [5.21, 5.022, 18.224], [2.754, 9.774, 16.05], [2.165, 3.23, 15.048], [8.172, 7.654, 16.423], [2.748, 7.917, 16.032], [2.321, 3.238, 17.751], [5.157, 8.723, 14.771], [4.564, 1.472, 18.498]]}, "run_times": ["melt and quench of 2 cells with the learned potential PET-MAD, 64 runs (161 atoms): 2,061 to 5,702 s each on 4 vCPUs (AMD EPYC, Intel Xeon).", "r²SCAN relaxation, 128 runs (161 atoms): 118 to 1,322 s each on 16 vCPUs (AMD EPYC, Intel Xeon).", "HSE06 single point, 4 runs (161 atoms): 533 to 965 s each on 16 vCPUs (AMD EPYC, Intel Xeon)."]}